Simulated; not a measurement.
{"material": "amorphous Sr₀.₇Zr₀.₃O₁.₃ on monolayer WS₂", "family": "amorphous insulators on monolayer channels", "design": {"channel": "WS2", "host": "Sr", "guest": "Zr", "share": 0.3, "nitrogen": 0}, "what": "band alignment of amorphous Sr₀.₇Zr₀.₃O₁.₃ and monolayer WS₂, as the mean of 15 stacks", "method": "A stack is periodic, with one perfect trigonal prismatic sheet of 12 formula units between the two faces of a film of the insulator. The film was melted and quenched alone by the learned potential PET-MAD, with every mass set to 25 u, and four hydrogens on each face, which extra anions balance (two H₂O in an oxide). Restraints kept it within 21 Å, the anions apart, and each hydrogen on an anion near its face. That potential, with D3's dispersion, laid the sheet on the film and set the stack's height. Then r²SCAN+rVV10 relaxed its atoms for up to about eight steps at Γ, and r²SCAN at one other k-point lined up the sheet and the film's middle by the potentials at their atoms. The insulator's edges are medians over 6 cells of the glass alone, which PET-MAD quenched and r²SCAN relaxed. They are from PBE0 with 1/ε∞ of exact exchange, in one snapshot of PET-MAD's zero-point and 300 K vibrations. The sheet is cut from the 2H crystal, as r²SCAN+rVV10 relaxes that. Its edges are the free sheet's in HSE06, each moved as spin–orbit coupling moves r²SCAN's. The code is our DFT code, but for the crystal, the spin–orbit shifts and the glass's ε∞, which are VASP's. The optical permittivity is from r²SCAN in VASP.", "check_against_measurements": {"summary": "This method failed its check, against 20 barriers for holes by photoemission on MoS₂ and WS₂ of one or more layers. A change of insulator was 1.31 eV off (root mean square), where 0.5 was allowed and predicting no change gives 1.28. The values were 1.0 eV off, and the worst, one each of TiO₂ and ZnO, 2.5 eV. Three changes of channel on silica were 0.95 eV off, against 0.57. Six conduction edges by internal photoemission were from 0.4 eV too low to 1.4 eV too high. These figures are from before hydrogen was tethered to the anions in the melt. The channel's gap, which the barrier for electrons subtracts, is unchecked, as are the density, the permittivity and the bonds.", "properties": {}}, "caveats": ["The barriers rest on the dipoles of the film's faces, which the potential and the assumed amount of hydrogen set, and the standard errors leave that out. The potential feels no long-range field, and nothing keeps a film unpolarised. So a stack's barriers are for the film's middle, between faces whose own can differ by 2 eV. An insulator that is grown on a sheet may meet it quite differently, and its screening of the sheet's gap isn't included.", "A stack has a gap if r²SCAN gives it over 0.3 eV at its one k-point. The others are averaged in, and the mean is unsound if they are the majority.", "By our own rule, a cell is partly crystallised if its cations' strongest Bragg peak is over half a perfect crystal's. Glassy ones have 0.15 to 0.4 of it, and some lie between.", "The hybrid's gaps of these glasses can miss those of real films by about 2 eV either way. Silica's is 9.9 eV against a measured 8.9 (Afanas'ev and Stesmans, 2000).", "The quick quench leaves defects in some films, such as molecules of water, or silicon with under four anions."], "percent_of_stacks_with_a_gap": 86.667, "channel_gap_ev": 2.09, "values": {"electron_barrier_ev": 3.346, "hole_barrier_ev": -0.35, "insulator_gap_ev": 5.086, "density_g_cm3": 4.426, "optical_permittivity": 3.36}, "standard_errors_of_sampling": {"electron_barrier_ev": 0.106, "hole_barrier_ev": 0.115, "insulator_gap_ev": 0.049, "density_g_cm3": 0.053, "optical_permittivity": 0.039}, "standard_deviation_between_stacks_ev": 0.305, "with_the_glass_edges_from": {"r2scan": {"electron_barrier_ev": 2.645, "hole_barrier_ev": -1.515}, "hse06": {"electron_barrier_ev": 2.877, "hole_barrier_ev": -0.807}, "dielectric_dependent_pbe0_at_rest": {"electron_barrier_ev": 3.341, "hole_barrier_ev": -0.144}}, "partly_crystallised_but_counted_with_the_rest": {"stacks": "2 of 15", "cells_of_the_glass": "0 of 6"}, "estimate_for_four_sheets": {"how": "No such stack was calculated. Four free sheets' edges are placed by the potentials at their outermost sheet's atoms, in the monolayer's line-up. They are from a 6×6 k-mesh, which can widen the gap by about 0.1 eV.", "electron_barrier_ev": 3.381, "hole_barrier_ev": 0.031, "channel_gap_ev": 1.674}, "definitions": "The barrier for holes is the channel's valence edge less the insulator's, and that for electrons is the insulator's conduction edge less the channel's. By our own rule, the glass's valence edge passes over one filled level for every 20 anions, which in oxides usually puts it 0.2 to 0.7 eV under the highest, and with nitrogen can put it further. Its conduction edge passes over up to as many empty levels that are spread over fewer than ten atoms.", "run_times": ["r²SCAN and HSE06 on the channel in our DFT code, 2 runs (3 to 12 atoms): 22 to 28 s each on 16 vCPUs (AMD EPYC, Intel Xeon).", "melt, quench and vibrations of the glass with PET-MAD, 6 runs (99 atoms): 1,698 to 3,676 s each on 4 vCPUs (AMD EPYC).", "r²SCAN relaxation of the glass in our DFT code, 6 runs (99 atoms): 137 to 946 s each on 16 vCPUs (AMD EPYC, Intel Xeon).", "levels of the glass in our DFT code, once with HSE06 and twice with dielectric-dependent PBE0, 6 runs (99 atoms): 280 to 644 s each on 16 vCPUs (AMD EPYC, Intel Xeon).", "melt and quench of the film with PET-MAD, 16 runs (120 atoms): 625 to 4,192 s each on 4 vCPUs (AMD EPYC, Intel Xeon).", "relaxation of the sheet on the film with PET-MAD and D3, 16 runs (156 atoms): 292 to 916 s each on 4 vCPUs (AMD EPYC).", "r²SCAN+rVV10 relaxation of the stack in our DFT code, 15 runs (156 atoms): 89 to 146 s each on 16 vCPUs (AMD EPYC, Intel Xeon).", "r²SCAN+rVV10 relaxation of the stack in our DFT code, with no result as it stopped with an error, 2 runs: 159 to 172 s each on 16 vCPUs (AMD EPYC)."]}